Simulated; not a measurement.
{"material": "amorphous SiO₂/largely crystalline HfO₂ with an oxide layer of 75% P and 25% Ba", "family": "dipole layers between amorphous silica and largely crystalline hafnia", "design": {"dopant": "P", "codopant": "Ba", "share": 25}, "added_cations_1e14_per_cm2": {"Ba": 1.81, "P": 5.44}, "method": "Learned potentials made this structure. NEP89 quenched the two films, and PET-MAD relaxed them, and then, with every mass set to 25 u, melted the middle of the stack at 5000 K, held it at 3200 K for 4.5 ps, cooled it to 1400 K in 9 ps and then to 100 K, and relaxed it. r²SCAN at 500 eV (PAW, Γ point, dipole correction) then relaxed it for up to 12 steps, towards 0.12 eV/Å. Atoms tagged 0 stayed where the potentials put them, and those tagged 2 moved as one body. The undoped stacks' and crystalline oxides' values were calculated beforehand in the DFT code, with the same PAW files. A threshold shift is the vacuum step of a blank, which is the same stack with a layer of HfO₂, less this stack's. In trials with P alone, no chain of bonds joined the silica to the hafnia in 3 of 16 cells. The shift of such a cell is that of two separate faces with the oxide between them, and not of a bonded gate stack.", "check_against_measurements": "This method missed its check: for six elements, differences between mean shifts were 0.32 V off, where 0.25 was allowed and predicting no change gives 0.44. That supports a large change's direction, and not its size. The other quantities are unchecked. No measured shift was compared for Ba. No measured shift was compared for P.", "limits": "There is no silicon channel, gate metal or fixed charge, and the layer was put at the interface by hand. The potentials have no explicit long-range electrostatics. PET-MAD's energies favour large dipoles more than r²SCAN's do, so it probably exaggerates differences between layers. The slab's free faces can set its gap. The melt's height is fixed by an assumed volume for each oxide, which the added thickness mostly repeats.", "note": "This is one small glass. Its step scatters from glass to glass by 0.6 to 1.2 V, depending on the layer, so only the mean of many is a prediction. A state's shares are as the DFT code divides it among the atoms, and another division would give other shares.", "zero_of_the_shifts": "The blank only adds HfO₂ to HfO₂, which should shift nothing, yet its vacuum step lies 0.26 ± 0.05 V from that of the stack with no layer, for an unknown cause. So the zero of these shifts is unsure by about that much, and those from the blank were mostly more negative than the measured ones.", "threshold_shift_of_all_cells_V": {"mean": -0.817, "standard_error": 0.097, "cells": 127, "mean_from_the_stack_with_no_layer": -0.553}, "r2SCAN": {"vacuum_step_hafnia_less_silica_eV": -0.874, "slab_gap_eV": 3.981, "highest_filled_state_shares": {"Si": 0.0, "O": 0.96, "Hf": 0.01, "Ba": 0.0, "P": 0.03}, "lowest_empty_state_shares": {"Si": 0.0, "O": 0.4, "Hf": 0.6, "Ba": 0.0, "P": 0.0}, "threshold_shift_V": -0.393, "largest_force_left_eV_per_angstrom": 0.103, "dopants": {"Ba": {"effective_coordination_number": 3.8, "oxygen_bond_angstrom": 2.608, "share_of_its_oxygens_on_Si": 0.0, "share_of_its_oxygens_on_Hf": 0.38}, "P": {"effective_coordination_number": 3.73, "oxygen_bond_angstrom": 1.534, "share_of_its_oxygens_on_Si": 0.0, "share_of_its_oxygens_on_Hf": 0.57}}, "Si_O_Si_bridges": 48, "oxygens_on_one_Si": 0, "O_O_bonds": 0}, "structure_from_the_learned_potentials": {"cell_angstrom": [10.5, 10.5, 30.0], "elements": "Si O Si O O O O O O Si O O Si O O O Si O O O Si O O O Si O O O O O Si O Si Si Si Si Si Si O O O O O Si Si O O O Si O O Si O Si Si O O Si O Si O O O O Si O O O O O Si O O O O Hf O O O O Hf O O Hf O Hf Hf O O O O O Hf O Hf O Hf O Hf Hf Hf O Hf O Hf O Hf O Hf O O Hf O O Hf O Hf O O O O O O Hf Hf Hf Hf O O O O Hf O O O O O O O O O Hf O O Ba O P O O O O O P P P Ba O P O O O O O O O O O P O", "tags": "1101011001111011100000001111101011110001110010010010100110011011100100011222211212221212111121121112121222112221121122111211122112222222111122121111111111111111111111111", "positions_angstrom": [[8.771, 4.125, 12.055], [8.403, 2.664, 12.696], [9.562, 9.841, 6.392], [10.169, 7.742, 11.726], [8.583, 8.67, 5.784], [10.262, 3.847, 11.484], [1.726, 1.918, 11.953], [3.155, 3.699, 7.948], [9.185, 4.072, 5.688], [3.422, 5.592, 11.351], [2.427, 0.332, 9.869], [0.316, 10.28, 11.344], [7.85, 8.248, 9.55], [2.905, 9.26, 7.68], [3.904, 8.707, 10.102], [5.638, 3.462, 9.626], [2.648, 9.323, 9.264], [1.441, 1.63, 7.383], [7.373, 2.01, 5.867], [2.531, 6.176, 7.397], [7.741, 3.559, 6.318], [5.068, 5.57, 7.677], [2.299, 7.861, 5.457], [6.284, 1.317, 8.139], [1.822, 0.394, 11.398], [1.37, 3.03, 9.684], [9.283, 9.022, 9.571], [4.879, 4.998, 11.776], [7.172, 0.229, 12.443], [8.574, 0.166, 7.409], [6.719, 9.228, 12.028], [7.752, 3.458, 7.974], [3.769, 8.616, 11.719], [6.862, 2.548, 9.023], [5.902, 3.902, 11.181], [7.285, 1.753, 11.918], [7.122, 0.737, 6.882], [2.515, 6.272, 5.78], [0.587, 4.054, 7.403], [2.743, 9.794, 12.23], [5.852, 2.531, 12.052], [3.415, 5.725, 9.754], [2.121, 0.061, 5.479], [1.067, 1.28, 5.814], [8.713, 7.042, 11.969], [4.037, 5.784, 5.303], [10.129, 0.573, 5.48], [1.344, 8.458, 9.743], [3.575, 5.255, 8.232], [0.416, 9.106, 6.904], [7.446, 4.417, 11.134], [7.108, 8.424, 6.483], [8.883, 5.619, 12.728], [5.492, 5.781, 6.117], [1.964, 9.177, 6.354], [6.781, 9.13, 10.402], [5.186, 8.861, 12.483], [1.657, 3.068, 8.119], [7.347, 8.009, 8.043], [1.272, 3.34, 11.254], [8.099, 6.896, 10.431], [6.373, 9.893, 6.324], [3.307, 7.064, 12.086], [2.264, 4.534, 11.761], [0.021, 8.86, 10.599], [0.985, 2.749, 5.105], [1.237, 5.369, 5.232], [7.638, 1.841, 10.292], [6.233, 7.219, 5.851], [6.572, 4.59, 5.791], [0.334, 4.105, 5.802], [7.685, 8.095, 12.691], [9.377, 9.307, 19.251], [2.361, 8.191, 23.074], [0.598, 3.257, 24.89], [4.11, 7.077, 23.361], [5.856, 5.67, 22.876], [0.522, 1.535, 21.246], [2.104, 1.625, 19.321], [7.614, 0.45, 24.826], [5.83, 0.433, 20.767], [4.106, 3.261, 24.888], [0.605, 0.448, 24.832], [4.104, 1.826, 23.363], [2.22, 4.156, 18.886], [0.61, 7.074, 23.368], [9.392, 5.461, 20.838], [7.602, 3.26, 24.886], [7.515, 4.234, 21.114], [9.463, 6.802, 19.394], [0.715, 9.522, 20.872], [4.125, 8.579, 17.548], [9.353, 4.41, 24.463], [7.664, 1.555, 21.224], [5.908, 5.486, 20.729], [2.349, 0.414, 22.878], [9.32, 0.147, 20.738], [0.486, 3.306, 17.441], [7.729, 2.902, 19.594], [2.352, 4.409, 24.463], [2.341, 0.268, 20.759], [5.854, 2.942, 23.068], [0.542, 8.058, 19.417], [4.103, 5.701, 24.829], [0.6, 1.824, 23.361], [4.117, 8.509, 24.89], [7.748, 8.01, 19.33], [0.654, 6.799, 21.223], [5.855, 4.411, 24.457], [7.61, 8.51, 24.887], [5.861, 8.194, 23.066], [4.043, 7.958, 19.538], [0.74, 4.278, 21.031], [9.353, 5.67, 22.882], [2.432, 5.4, 20.717], [4.925, 3.73, 17.496], [9.363, 9.662, 24.459], [9.364, 8.192, 23.074], [4.25, 4.295, 20.353], [6.772, 9.457, 18.116], [4.03, 1.549, 21.185], [0.615, 8.506, 24.895], [7.641, 6.806, 21.171], [3.942, 2.567, 18.871], [0.485, 2.894, 19.592], [7.606, 1.826, 23.357], [5.863, 9.659, 24.458], [7.366, 9.584, 20.715], [4.214, 9.564, 20.68], [5.858, 0.417, 22.876], [7.601, 5.702, 24.835], [7.61, 7.077, 23.362], [4.107, 0.45, 24.831], [2.351, 2.938, 23.078], [9.359, 0.416, 22.871], [2.347, 5.666, 22.88], [9.349, 1.556, 19.231], [5.908, 1.95, 19.388], [4.094, 6.725, 21.249], [6.444, 2.6, 14.87], [0.604, 5.699, 24.84], [2.362, 9.659, 24.463], [2.552, 10.132, 16.323], [9.352, 2.944, 23.069], [0.258, 0.747, 16.655], [2.804, 2.668, 17.039], [1.914, 3.904, 17.261], [0.118, 8.187, 17.311], [8.902, 2.004, 15.523], [2.352, 6.883, 19.311], [7.392, 3.201, 17.17], [9.352, 4.094, 19.361], [3.287, 9.903, 17.588], [7.108, 9.796, 16.665], [7.459, 2.172, 15.827], [4.755, 7.146, 15.334], [6.724, 4.71, 18.829], [6.282, 4.377, 17.363], [2.309, 9.511, 18.84], [5.812, 7.082, 19.345], [8.669, 9.557, 16.392], [2.151, 5.125, 16.475], [6.984, 0.862, 16.66], [9.503, 7.46, 15.134], [8.185, 7.364, 17.361], [4.162, 0.535, 18.136], [6.338, 5.455, 16.355], [9.31, 7.945, 16.499], [6.276, 9.147, 15.617]]}, "structure_after_r2SCAN": {"cell_angstrom": [10.5, 10.5, 30.0], "elements": "Si O Si O O O O O O Si O O Si O O O Si O O O Si O O O Si O O O O O Si O Si Si Si Si Si Si O O O O O Si Si O O O Si O O Si O Si Si O O Si O Si O O O O Si O O O O O Si O O O O Hf O O O O Hf O O Hf O Hf Hf O O O O O Hf O Hf O Hf O Hf Hf Hf O Hf O Hf O Hf O Hf O O Hf O O Hf O Hf O O O O O O Hf Hf Hf Hf O O O O Hf O O O O O O O O O Hf O O Ba O P O O O O O P P P Ba O P O O O O O O O O O P O", "tags": "1101011001111011100000001111101011110001110010010010100110011011100100011222211212221212111121121112121222112221121122111211122112222222111122121111111111111111111111111", "positions_angstrom": [[8.812, 4.132, 12.058], [8.478, 2.644, 12.649], [9.562, 9.841, 6.392], [10.19, 7.727, 11.708], [8.583, 8.67, 5.784], [10.312, 3.9, 11.494], [1.719, 1.91, 11.959], [3.155, 3.699, 7.948], [9.185, 4.072, 5.688], [3.457, 5.596, 11.35], [2.441, 0.337, 9.856], [0.337, 10.262, 11.326], [7.875, 8.237, 9.545], [2.905, 9.26, 7.68], [3.943, 8.73, 10.098], [5.658, 3.458, 9.636], [2.674, 9.324, 9.265], [1.441, 1.63, 7.383], [7.373, 2.01, 5.867], [2.531, 6.176, 7.397], [7.741, 3.559, 6.318], [5.068, 5.57, 7.677], [2.299, 7.861, 5.457], [6.284, 1.317, 8.139], [1.834, 0.393, 11.378], [1.377, 3.028, 9.686], [9.317, 8.991, 9.541], [4.929, 5.023, 11.75], [7.211, 0.235, 12.436], [8.574, 0.166, 7.409], [6.757, 9.238, 12.024], [7.752, 3.458, 7.974], [3.798, 8.624, 11.715], [6.87, 2.543, 9.022], [5.944, 3.91, 11.181], [7.329, 1.754, 11.902], [7.122, 0.737, 6.882], [2.515, 6.272, 5.78], [0.587, 4.054, 7.403], [2.773, 9.81, 12.217], [5.905, 2.545, 12.062], [3.418, 5.728, 9.751], [2.121, 0.061, 5.479], [1.067, 1.28, 5.814], [8.736, 7.04, 11.971], [4.037, 5.784, 5.303], [10.129, 0.573, 5.48], [1.381, 8.446, 9.744], [3.575, 5.255, 8.232], [0.416, 9.106, 6.904], [7.491, 4.411, 11.124], [7.108, 8.424, 6.483], [8.881, 5.623, 12.747], [5.492, 5.781, 6.117], [1.964, 9.177, 6.354], [6.824, 9.134, 10.403], [5.219, 8.873, 12.48], [1.657, 3.068, 8.119], [7.347, 8.009, 8.043], [1.303, 3.35, 11.256], [8.111, 6.89, 10.437], [6.373, 9.893, 6.324], [3.337, 7.076, 12.06], [2.326, 4.512, 11.765], [0.046, 8.839, 10.583], [0.985, 2.749, 5.105], [1.237, 5.369, 5.232], [7.654, 1.828, 10.273], [6.233, 7.219, 5.851], [6.572, 4.59, 5.791], [0.334, 4.105, 5.802], [7.697, 8.087, 12.697], [9.814, 9.386, 19.194], [2.812, 8.26, 22.971], [1.049, 3.327, 24.786], [4.561, 7.146, 23.258], [6.307, 5.74, 22.772], [0.971, 1.615, 21.136], [2.579, 1.732, 19.233], [8.066, 0.52, 24.723], [6.285, 0.519, 20.657], [4.557, 3.331, 24.785], [1.056, 0.518, 24.729], [4.555, 1.895, 23.26], [2.669, 4.257, 18.743], [1.061, 7.144, 23.265], [9.848, 5.561, 20.719], [8.053, 3.329, 24.782], [7.966, 4.322, 21.034], [9.906, 6.89, 19.251], [1.189, 9.604, 20.757], [4.624, 8.68, 17.472], [9.804, 4.479, 24.36], [8.11, 1.636, 21.128], [6.36, 5.588, 20.639], [2.8, 0.483, 22.775], [9.774, 0.243, 20.642], [0.956, 3.338, 17.314], [8.18, 3.0, 19.514], [2.803, 4.478, 24.36], [2.798, 0.36, 20.657], [6.305, 3.011, 22.965], [0.982, 8.162, 19.289], [4.554, 5.77, 24.726], [1.051, 1.893, 23.258], [4.568, 8.578, 24.786], [8.187, 8.119, 19.223], [1.088, 6.878, 21.112], [6.306, 4.48, 24.354], [8.061, 8.579, 24.784], [6.312, 8.263, 22.963], [4.482, 8.054, 19.463], [1.203, 4.35, 20.904], [9.804, 5.739, 22.779], [2.869, 5.487, 20.606], [5.371, 3.913, 17.45], [9.814, 9.731, 24.356], [9.815, 8.261, 22.971], [4.691, 4.393, 20.262], [7.229, 9.657, 18.056], [4.489, 1.64, 21.079], [1.066, 8.576, 24.792], [8.1, 6.895, 21.06], [4.407, 2.676, 18.784], [0.925, 2.96, 19.461], [8.057, 1.895, 23.254], [6.314, 9.728, 24.355], [7.802, 9.666, 20.624], [4.663, 9.653, 20.606], [6.309, 0.486, 22.772], [8.052, 5.772, 24.732], [8.061, 7.146, 23.259], [4.558, 0.52, 24.728], [2.802, 3.007, 22.974], [9.81, 0.486, 22.768], [2.798, 5.735, 22.776], [9.782, 1.65, 19.146], [6.363, 2.069, 19.297], [4.539, 6.811, 21.149], [6.79, 2.875, 14.867], [1.055, 5.768, 24.737], [2.813, 9.729, 24.36], [3.085, 10.218, 16.218], [9.803, 3.013, 22.966], [0.842, 0.97, 16.117], [3.289, 2.753, 16.916], [2.375, 3.974, 17.138], [0.583, 8.412, 17.194], [9.259, 2.197, 15.388], [2.794, 6.976, 19.207], [7.842, 3.382, 17.107], [9.807, 4.188, 19.26], [3.781, 10.0, 17.507], [7.559, 10.022, 16.611], [7.836, 2.385, 15.76], [5.276, 7.336, 15.281], [7.193, 4.862, 18.775], [6.73, 4.551, 17.316], [2.794, 9.605, 18.738], [6.256, 7.203, 19.251], [9.134, 9.847, 16.371], [2.557, 5.173, 16.307], [7.357, 1.078, 16.579], [9.948, 7.854, 14.98], [8.655, 7.598, 17.214], [4.644, 0.633, 18.067], [6.808, 5.642, 16.327], [9.767, 8.239, 16.38], [6.767, 9.363, 15.538]]}, "run_times": ["melt and quench of 2 cells with the learned potential PET-MAD, 64 runs (169 atoms): 2,009 to 7,471 s each on 4 vCPUs (AMD EPYC, Intel Xeon).", "r²SCAN relaxation, 128 runs (169 atoms): 152 to 1,384 s each on 16 vCPUs (AMD EPYC, Intel Xeon).", "HSE06 single point, 4 runs (169 atoms): 619 to 763 s each on 16 vCPUs (AMD EPYC)."]}